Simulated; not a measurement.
{"formula": "Sr3Fe2(SeO3)6", "space_group": "R-3c", "property": "lattice thermal conductivity", "of": {"temperature_K": 600}, "method": {"name": "the phonons' Boltzmann equation with three-phonon, four-phonon and isotope scattering but none by spins, and wave-like tunnelling between branches, on forces from r²SCAN+U", "program": "The DFT code, phono3py 4.13 and FourPhonon 1.3, with our own scripts for the force constants", "known_error": "In our test of r²SCAN near 300 K on 7 crystals with such strongly damped phonons, it was typically a factor of 1.4 from the measured value, and mostly too low. None of those was a metal or a magnet, or held hydrogen."}, "notes": ["The crystal is taken as perfectly ordered, and any mixing of its elements on one kind of site, as in a solid solution, would usually lower the conductivity, and greatly if their masses differ widely.", "The conductivity is a mean over directions, for the perfect lattice as it is at 0 K, whether or not that survives to this temperature.", "The force constants were fitted to the forces in 26 randomly displaced supercells, with Born charges found by perturbation theory with PBEsol+U, on the crystal as relaxed in that, with a U of 3.5 eV on Fe.", "The forces are those of the ferrimagnetic state that was calculated, at 0 K. Heat that the spins carry is left out, and so is their scattering of phonons. That scattering would lower the lattice's part, above all where the spins are disordered. In our test at 300 K, MnF₂, MnO and MnTe, and NiO and Fe₂O₃ with a U, came out at 0.7 to 1.4 times their measured conductivities, but Cr₂O₃ at 3.4 times.", "The strongest bonds set the cubic forces' share, which says little of a loosely held atom.", "The carriers' medians are weighted by the heat that each mode carries, and that of the free path needn't be the product of the other two. These medians follow whichever modes still carry the heat, so more scattering can raise them.", "Branches are counted from the lowest at each wavevector.", "The phonons' mesh has 75 wavevectors, and a listed mode's share of the heat is that of all its equivalent wavevectors together. The modes nearest Γ also stand for the longer waves that the mesh misses, so their shares, and those of the lowest frequencies, depend on the mesh.", "Tunnelling between branches is in the conductivity, and is left out of the shares of the heat and of the medians.", "The heat capacity and the diffusivity too are the vibrations' alone.", "Wavevectors q are in the reciprocal axes of the conventional cell.", "The remaining notes are on the crystal's structure and ground state.", "In our tests on oxides, the gap in r²SCAN with a U missed measured ones by 0.5 eV on average, and was about as often too wide as too narrow.", "r²SCAN+U can choose the wrong magnetic order, or give one to a crystal that really has none."], "caution": "Some of these results are doubtful; see the notes after them.", "values": {"conductivity_W_per_m_K": 1.3, "conductivity_by_axis_W_per_m_K": {"a": 1.4, "b": 1.4, "c": 1.2}, "isotopically_pure_conductivity_W_per_m_K": 1.3, "conductivity_in_100_nm_grains_W_per_m_K": 1.2, "conductivity_by_axis_within_one_100_nm_grain_W_per_m_K": {"a": 1.2, "b": 1.2, "c": 0.96}, "frequency_below_which_heat_is_carried_in_100_nm_grains_cm-1": {"50%": 42, "90%": 100}, "percent_of_heat_by_the_lowest_three_branches_in_100_nm_grains": 63, "lattice_thermal_diffusivity_mm2_per_s": 0.53, "isochoric_heat_capacity_MJ_per_m3_K": 2.51, "heat_carriers": {"median_free_path_nm": 19, "median_speed_km_per_s": 2.3, "median_lifetime_ps": 6.6, "percent_of_heat_capacity_that_carries_half_the_heat": 0.4}, "frequency_below_which_heat_is_carried_cm-1": {"50%": 41, "90%": 88}, "percent_of_heat_by_frequency_cm-1": {"0 to 40": 47, "40 to 60": 35, "60 to 80": 6, "80 to 100": 3, "100 to 120": 2, "120 to 140": 1, "over 140": 4}, "percent_of_heat_by_branch": {"1": 24, "2": 21, "3": 23, "4": 5, "5": 10, "6": 2, "7 to 174": 15}, "modes_that_carry_the_most_heat": [{"branch": 3, "at": "q = (1/5, 0, 0)", "equivalent_wavevectors": 6, "frequency_cm-1": 42, "speed_km_per_s": 4.4, "lifetime_ps": 6.8, "percent_of_heat": 9.8}, {"branch": 2, "at": "q = (1/5, 0, 0)", "equivalent_wavevectors": 6, "frequency_cm-1": 24, "speed_km_per_s": 2.8, "lifetime_ps": 13, "percent_of_heat": 7.5}, {"branch": 1, "at": "q = (1/5, 0, 0)", "equivalent_wavevectors": 6, "frequency_cm-1": 24, "speed_km_per_s": 2.7, "lifetime_ps": 13, "percent_of_heat": 7.1}, {"branch": 3, "at": "q = (0, 0, 1)", "equivalent_wavevectors": 2, "frequency_cm-1": 30, "speed_km_per_s": 3.4, "lifetime_ps": 18, "percent_of_heat": 5.7}, {"branch": 5, "at": "q = (1/5, 0, 1)", "equivalent_wavevectors": 6, "frequency_cm-1": 56, "speed_km_per_s": 3.9, "lifetime_ps": 4.5, "percent_of_heat": 4.7}, {"branch": 1, "at": "q = (0, 1/5, 1)", "equivalent_wavevectors": 6, "frequency_cm-1": 26, "speed_km_per_s": 2.1, "lifetime_ps": 14, "percent_of_heat": 4.6}, {"branch": 5, "at": "q = (0, 1/5, 1)", "equivalent_wavevectors": 6, "frequency_cm-1": 51, "speed_km_per_s": 3.5, "lifetime_ps": 5.1, "percent_of_heat": 4.3}, {"branch": 2, "at": "q = (0, 1/5, 1)", "equivalent_wavevectors": 6, "frequency_cm-1": 37, "speed_km_per_s": 2.8, "lifetime_ps": 7.1, "percent_of_heat": 3.9}], "heat_capacity_weighted_anharmonic_linewidth_percent_of_frequency": 5.1, "cubic_forces_at_classical_thermal_displacements_percent_of_harmonic": 22, "four_phonon_percent_of_heat_carrying_phonons_scattering": 11, "tunnelling_percent_of_conductivity": 34}, "structure": {"cell": {"a": 8.823, "c": 39.382}, "sites": [["Sr", "18e", 0.4124, 0, 0.25], ["Fe", "6a", 0, 0, 0.25], ["Fe", "6b", 0, 0, 0], ["Se", "36f", 0.0019, 0.2859, 0.8043], ["O", "36f", 0.0386, 0.1973, 0.0313], ["O", "36f", 0.0619, 0.2379, 0.3882], ["O", "36f", 0.0968, 0.2141, 0.2194]], "relaxed_in": "r²SCAN+U (U = 2.5 eV on Fe)", "starting_structure": "a calculated one from the Materials Project"}, "ground_state": {"method": "r²SCAN+U", "program": "dft", "energy_above_hull_meV_per_atom": 0, "magnetic_order": "ferrimagnetic"}, "notes_on_the_results": {"notes": ["The conductivity would be 9% higher without four-phonon scattering, and unchanged in the relaxation-time approximation.", "Our own correction for the longest sound waves, which phono3py's mesh samples poorly, gives 16% of the conductivity.", "The grains' walls are taken to scatter every phonon. The conductivity in grains includes 0.45 W/(m K) of tunnelling, which was calculated again with the walls' scattering added to the modes' widths. The values by axis within one grain include tunnelling.", "Tunnelling isn't calculated again for the mean values without four-phonon scattering and with one isotope of each element, but is held at 0.45 W/(m K).", "By the fitted force constants, the lowest optical mode at Γ is 55 cm⁻¹, moving the atoms mostly perpendicular to c, with 38% of its kinetic energy on Se, 28% on O and 28% on Sr; and the lowest mode of the waves that double the cell, at q = (0, 0, 3/2), is 34 cm⁻¹, moving the atoms mostly perpendicular to c, with 42% of its kinetic energy on Se, 25% on O and 24% on Sr. Under 40 cm⁻¹ the fit can be off by tens of cm⁻¹, and can hide a weak instability. A mode can be low because its atoms are heavy, so these shares needn't show which atom is held most loosely.", "At 600 K its phonons are strongly damped. Heat then also shifts their frequencies, which is left out, and can change the value by a third or more.", "A separate calculation of its harmonic spectrum, by frozen waves, found no imaginary mode at its own wavevectors.", "The remaining notes are on the crystal's structure and ground state.", "Its opposed Fe moments are equal, as in an antiferromagnet, and it counts as ferrimagnetic only because no symmetry relates their sites."]}, "run_times": {"this_property": ["Drawing of randomly displaced supercells: 4 s on 4 vCPUs (Intel Xeon).", "r²SCAN+U single point, 30 runs (spin-polarised): from 50 s (174 atoms, 2 k-points) to 4.5 min (290 atoms, 4 k-points) on 16 vCPUs (AMD EPYC), summing to 49 min.", "PBEsol+U single point, 2 runs (58 atoms, spin-polarised): 15 s (16 k-points) and 23 s (49 k-points) on 16 vCPUs (AMD EPYC).", "PBEsol+U relaxation (58 atoms, 16 k-points, spin-polarised, 6 steps): 28 s on 16 vCPUs (AMD EPYC).", "PBEsol+U single point with band energies, 2 runs (58 atoms, 49 k-points, spin-polarised): 51 s (bands at 20 k-points) and 55 s (bands at 27 k-points) on 16 vCPUs (AMD EPYC).", "PBEsol+U DFPT permittivity and Born charges with their ground state (58 atoms, 25 k-points, further k-points of its own for the field's response, spin-polarised): 3.5 min on 16 vCPUs (AMD EPYC).", "phono3py and FourPhonon, phonon Boltzmann transport with three-phonon scattering and randomly sampled four-phonon processes, after a fit of force constants to given forces (58 atoms, 75 three-phonon q-points): 8.2 min on 16 vCPUs (AMD EPYC).", "Together these used 17 vCPU-hours."]}}